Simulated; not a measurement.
{"formula": "Ni2CuGe4", "space_group": "R-3m", "property": "relaxed structure and formation energy", "method": {"name": "r²SCAN", "program": "dft", "known_error": "On alloys and other crystals with few anions or none in our tests, it missed measured formation enthalpies by 0.05 eV per atom and volumes by 1.5% on average. Its competing phases and elements may have used any of our builds. Put on one zero, their energies agreed within 0.13 meV per atom in nine of ten, but about one magnetic run in fifty ended in another state."}, "notes": ["A learned potential took the relaxation's first steps, and DFT finished it. No distortion of lower symmetry was looked for, except any that an order of spins or orbitals brings, so the crystal may be unstable against one.", "The hull is built from a list of measured and predicted phases of these elements, in the same method. Most of those were relaxed by a learned potential and then loosely by DFT, which in a few left the potential's cell as it was.", "In our tests the cohesive energies of 22 transition metals missed by 0.4 eV per atom on average, and a compound carries its elements' errors in proportion.", "The states at the Fermi level are averaged over about 0.1 eV.", "A label such as Ge1 counts that element's sites, in the structure's order.", "The formation energy is relative to ferromagnetic fcc Ni, fcc Cu and diamond Ge.", "Our list of phases has no other structure of this formula, so none was compared."], "structure": {"cell": {"a": 3.829, "c": 24.426}, "sites": [["Ni", "6c", 0, 0, 0.0989], ["Cu", "3a", 0, 0, 0], ["Ge", "6c", 0, 0, 0.1993], ["Ge", "6c", 0, 0, 0.3874]], "relaxed_in": "r²SCAN", "before_relaxation": {"source": "a calculated one from the Alexandria database", "space_group": "R-3m", "cell": {"a": 3.887, "c": 24.701}, "sites": [["Ni", "6c", 0, 0, 0.0989], ["Cu", "3a", 0, 0, 0], ["Ge", "6c", 0, 0, 0.1999], ["Ge", "6c", 0, 0, 0.3875]]}}, "values": {"formation_energy_eV_per_atom": -0.092, "energy_above_hull_meV_per_atom": 59, "cohesive_energy_eV_per_atom": 4.19, "band_gap_eV": 0.0, "states_at_fermi_level_per_eV_per_atom": 0.35, "unenhanced_sommerfeld_coefficient_mJ_per_K2_per_mol_of_atoms": 0.82, "density_g_per_cm3": 7.57, "volume_Å3_per_atom": 14.77, "magnetic_order": "none", "dimensions_of_bonding": 3, "is_polar": false, "nearest_neighbours_Å": {"Ni–Ge": 2.37, "Ni–Cu": 2.42}, "neighbours": {"Ni": "7 Ge (3 at 2.37, 1 at 2.45 and 3 at 2.47 Å) and 1 Cu at 2.42 Å", "Cu": "2 Ni at 2.42 Å and 6 Ge at 2.58 Å", "Ge1": "4 Ni (3 at 2.37 and 1 at 2.45 Å) and 6 Ge (3 at 2.72 and 3 at 2.95 Å)", "Ge2": "3 Ni at 2.47 Å, 3 Cu at 2.58 Å and 3 Ge at 2.95 Å"}, "shortest_distances_of_other_pairs_Å": {"Ni–Ni": 3.83, "Cu–Cu": 3.83}, "lowest_mixture_of_other_formulas": [{"formula": "NiGe", "space_group": "Pnma", "share_of_atoms": 0.571, "formation_energy_eV_per_atom": -0.263, "structure_is_from": "the Materials Project"}, {"formula": "Ge", "share_of_atoms": 0.286}, {"formula": "Cu", "share_of_atoms": 0.143}], "energy_above_that_mixture_meV_per_atom": 59}, "notes_on_the_results": {"notes": ["The relaxed crystal is itself among the listed phases, one from Alexandria.", "No lower state came from starting with parallel spins."]}, "run_times": {"relaxation_and_ground_state": ["The learned potential PET-OMat, first guess at the structure, which DFT may not use (7 atoms): 8 s on 4 vCPUs (AMD EPYC).", "r²SCAN single point, 5 runs (7 atoms): from 8 s (432 k-points, light settings) to 13 s (968 k-points) on 4 vCPUs (AMD EPYC), summing to 53 s.", "r²SCAN relaxation (7 atoms, 432 k-points, 6 steps): 17 s on 4 vCPUs (AMD EPYC).", "r²SCAN single point with band energies (7 atoms, 400 k-points, bands at 276 k-points): 21 s on 4 vCPUs (AMD EPYC).", "Together these used 6.6 vCPU-minutes."]}}